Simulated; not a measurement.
{"formula": "V2O5", "space_group": "Pnma", "property": "phonon spectrum", "method": {"name": "harmonic phonons by finite displacements in r²SCAN+rVV10", "program": "The DFT code for the forces and phonopy 4.13 for the interpolation, with our own scripts for the force constants and sums", "known_error": "In our tests of r²SCAN on insulators without moments, the highest optical frequency at Γ, without any longitudinal shift, was typically 1.3% from the measured one (91 crystals) and the entropy at 298 K 1.2% (62), with nine in ten within about 6 and 4%, but one soft polar mode was 30% too low."}, "notes": ["The force constants are from frozen waves at 8 distinct wavevectors, on a superlattice that is at least 11 Å across.", "The LO–TO splitting is from Born charges and ε∞ found by perturbation theory with r²SCAN.", "The optical frequencies at Γ are without the shift of the longitudinal modes.", "The sums over the modes are given whether or not the crystal survives to each temperature, and leave out anharmonicity and thermal expansion.", "An instability between the calculated wavevectors could be missed, as could a weak one to a uniform strain.", "The Debye temperature is that of a Debye spectrum with the same mean frequency, and can lie far from the usual one, which rests on the sound waves.", "A negative frequency is an imaginary one.", "Wavevectors q are in the reciprocal axes of the conventional cell.", "The remaining notes are on the crystal's structure and ground state.", "A crystal with this formula and space group has been made, but this one began from another, predicted structure, and needn't have the same arrangement of atoms.", "In our tests on thirteen oxides of pentavalent V, the gap in r²SCAN was from 13% narrower than the measured one to 30% wider, and more often wider."], "caution": "Some of these results are doubtful; see the notes after them.", "structure": {"cell": {"a": 9.038, "b": 5.846, "c": 7.62}, "sites": [["V", "4c", 0.079, 0.25, 0.1822], ["V", "4c", 0.3211, 0.25, 0.8452], ["O", "4c", 0.192, 0.25, 0.7076], ["O", "4c", 0.2435, 0.25, 1.0592], ["O", "4c", 0.4378, 0.25, 0.4423], ["O", "8d", 0.0757, 0.4958, 0.316]], "relaxed_in": "r²SCAN+rVV10", "starting_structure": "a calculated one from the Materials Project"}, "values": {"has_imaginary_modes": false, "highest_frequency_cm-1": 1104, "optical_frequencies_at_gamma_cm-1": [43, 48, 50, 53, 58, 67, 72, 86, 98, 99, 113, 120, 120, 122, 129, 134, 137, 139, 142, 156, 161, 164, 164, 176, 179, 226, 227, 230, 242, 251, 260, 268, 278, 283, 295, 298, 309, 309, 318, 318, 329, 339, 343, 346, 348, 349, 351, 354, 361, 456, 470, 488, 489, 518, 546, 575, 586, 595, 595, 605, 614, 664, 665, 677, 677, 686, 687, 883, 893, 926, 938, 944, 948, 1032, 1041, 1044, 1053, 1080, 1083, 1087, 1103], "highest_longitudinal_frequency_at_gamma_cm-1": 1104, "frequencies_at_zone_boundary_cm-1": {"q = (1/2, 0, 0)": [28, 28, 33, 33, 48, 48, 57, 57, 67, 67, 98, 98, 100, 100, 123, 123, 128, 128, 136, 136, 140, 140, 155, 155, 157, 157, 179, 179, 225, 225, 237, 237, 258, 258, 271, 271, 291, 291, 298, 298, 315, 315, 331, 331, 338, 338, 348, 348, 353, 353, 355, 355, 462, 462, 490, 490, 536, 536, 580, 580, 594, 594, 610, 610, 665, 665, 677, 677, 686, 686, 906, 906, 940, 940, 959, 959, 1038, 1038, 1052, 1052, 1084, 1084, 1103, 1103], "q = (0, 1/2, 1/2)": [29, 29, 42, 42, 43, 43, 68, 68, 92, 92, 110, 110, 113, 113, 122, 122, 137, 137, 140, 140, 163, 163, 169, 169, 185, 185, 202, 202, 235, 235, 245, 245, 246, 246, 255, 255, 285, 285, 288, 288, 301, 301, 321, 321, 338, 338, 346, 346, 351, 351, 354, 354, 479, 479, 485, 485, 546, 546, 559, 559, 588, 588, 590, 590, 672, 672, 673, 673, 882, 882, 897, 897, 946, 946, 953, 953, 1037, 1037, 1047, 1047, 1082, 1082, 1094, 1094], "q = (1/2, 0, 1/2)": [30, 30, 51, 51, 52, 52, 57, 57, 70, 70, 72, 72, 97, 97, 119, 119, 122, 122, 144, 144, 147, 147, 154, 154, 168, 168, 172, 172, 228, 228, 233, 233, 266, 266, 267, 267, 299, 299, 302, 302, 307, 307, 317, 317, 346, 346, 351, 351, 351, 351, 352, 352, 465, 465, 476, 476, 560, 560, 563, 563, 597, 597, 607, 607, 671, 671, 671, 671, 805, 805, 858, 858, 945, 945, 945, 945, 1040, 1040, 1046, 1046, 1086, 1086, 1102, 1102], "q = (0, 0, 1/2)": [33, 33, 34, 34, 57, 57, 59, 59, 68, 68, 79, 79, 102, 102, 119, 119, 122, 122, 126, 126, 148, 148, 163, 163, 166, 166, 176, 176, 227, 227, 236, 236, 260, 260, 270, 270, 298, 298, 301, 301, 314, 314, 318, 318, 339, 339, 344, 344, 356, 356, 357, 357, 465, 465, 477, 477, 554, 554, 567, 567, 597, 597, 608, 608, 671, 671, 671, 671, 791, 791, 898, 898, 935, 935, 946, 946, 1035, 1035, 1050, 1050, 1083, 1083, 1103, 1103], "q = (0, 1/2, 0)": [38, 38, 42, 42, 60, 60, 72, 72, 84, 84, 86, 86, 121, 121, 124, 124, 140, 140, 141, 141, 165, 165, 169, 169, 190, 190, 195, 195, 243, 243, 243, 243, 246, 246, 249, 249, 281, 281, 288, 288, 310, 310, 316, 316, 340, 340, 343, 343, 351, 351, 352, 352, 480, 480, 484, 484, 546, 546, 558, 558, 588, 588, 593, 593, 669, 669, 671, 671, 865, 865, 928, 928, 943, 943, 958, 958, 1037, 1037, 1048, 1048, 1081, 1081, 1092, 1092], "q = (1/2, 1/2, 1/2)": [43, 43, 43, 43, 56, 56, 56, 56, 99, 99, 99, 99, 116, 116, 116, 116, 137, 137, 137, 137, 169, 169, 169, 169, 193, 193, 193, 193, 240, 240, 240, 240, 252, 252, 252, 252, 286, 286, 286, 286, 308, 308, 308, 308, 343, 343, 343, 343, 353, 353, 353, 353, 482, 482, 482, 482, 552, 552, 552, 552, 589, 589, 589, 589, 673, 673, 673, 673, 894, 894, 894, 894, 942, 942, 942, 942, 1043, 1043, 1043, 1043, 1089, 1089, 1089, 1089], "q = (1/2, 1/2, 0)": [50, 50, 50, 50, 65, 65, 65, 65, 83, 83, 83, 83, 121, 121, 121, 121, 139, 139, 139, 139, 169, 169, 169, 169, 194, 194, 194, 194, 240, 240, 240, 240, 248, 248, 248, 248, 286, 286, 286, 286, 312, 312, 312, 312, 342, 342, 342, 342, 351, 351, 351, 351, 482, 482, 482, 482, 553, 553, 553, 553, 590, 590, 590, 590, 670, 670, 670, 670, 891, 891, 891, 891, 950, 950, 950, 950, 1043, 1043, 1043, 1043, 1088, 1088, 1088, 1088]}, "dispersion_cm-1": {"(ζ, 0, 0)": {"ζ = 0": [0, 0, 0, 43, 48, 50, 53, 58, 67, 72, 86, 98, 99, 113, 120, 120, 122, 129, 134, 137, 139, 142, 156, 161, 164, 164, 176, 179, 226, 227, 230, 242, 251, 260, 268, 278, 283, 295, 298, 309, 309, 318, 320, 329, 339, 343, 346, 348, 349, 351, 361, 361, 456, 470, 489, 490, 524, 546, 575, 586, 595, 595, 605, 614, 664, 665, 677, 677, 686, 687, 893, 920, 938, 944, 948, 968, 1032, 1044, 1048, 1053, 1080, 1087, 1103, 1103], "ζ = 1/4*": [14, 17, 27, 39, 48, 50, 51, 62, 64, 70, 90, 99, 99, 108, 121, 122, 123, 131, 133, 137, 139, 144, 151, 159, 160, 162, 178, 179, 224, 228, 232, 241, 253, 264, 265, 276, 285, 296, 299, 301, 310, 318, 324, 332, 337, 344, 347, 348, 348, 352, 359, 359, 458, 467, 489, 490, 528, 543, 577, 584, 595, 595, 606, 612, 664, 665, 677, 677, 686, 687, 897, 916, 938, 942, 952, 965, 1034, 1043, 1050, 1053, 1081, 1086, 1103, 1103], "ζ = 1/2": [28, 28, 33, 33, 48, 48, 57, 57, 67, 67, 98, 98, 100, 100, 123, 123, 128, 128, 136, 136, 140, 140, 155, 155, 157, 157, 179, 179, 225, 225, 237, 237, 258, 258, 271, 271, 291, 291, 298, 298, 315, 315, 331, 331, 338, 338, 348, 348, 353, 353, 355, 355, 462, 462, 490, 490, 536, 536, 580, 580, 594, 594, 610, 610, 665, 665, 677, 677, 686, 686, 906, 906, 940, 940, 959, 959, 1038, 1038, 1052, 1052, 1084, 1084, 1103, 1103]}, "(0, ζ, 0)": {"ζ = 0": [0, 0, 0, 43, 48, 50, 53, 58, 67, 72, 86, 99, 99, 113, 120, 120, 122, 129, 134, 137, 139, 142, 156, 161, 164, 165, 176, 179, 226, 227, 230, 242, 251, 260, 268, 278, 283, 295, 298, 309, 310, 318, 318, 329, 339, 343, 346, 348, 349, 351, 354, 361, 456, 470, 488, 489, 518, 546, 575, 586, 595, 595, 605, 614, 664, 665, 677, 686, 687, 883, 893, 926, 938, 944, 948, 988, 1032, 1041, 1044, 1053, 1080, 1083, 1087, 1103], "ζ = 1/4*": [-11, 14, 37, 48, 49, 61, 69, 82, 84, 84, 95, 101, 115, 116, 123, 124, 129, 134, 136, 138, 144, 150, 156, 162, 170, 173, 177, 186, 230, 233, 233, 240, 254, 258, 259, 271, 283, 285, 290, 305, 309, 316, 317, 329, 332, 344, 344, 345, 349, 350, 351, 358, 463, 473, 490, 491, 519, 539, 577, 582, 584, 592, 600, 605, 671, 671, 676, 679, 755, 898, 911, 930, 935, 939, 948, 979, 1033, 1039, 1045, 1051, 1080, 1082, 1088, 1100], "ζ = 1/2": [38, 38, 42, 42, 60, 60, 72, 72, 84, 84, 86, 86, 121, 121, 124, 124, 140, 140, 141, 141, 165, 165, 169, 169, 190, 190, 195, 195, 243, 243, 243, 243, 246, 246, 249, 249, 281, 281, 288, 288, 310, 310, 316, 316, 340, 340, 343, 343, 351, 351, 352, 352, 480, 480, 484, 484, 546, 546, 558, 558, 588, 588, 593, 593, 669, 669, 671, 671, 865, 865, 928, 928, 943, 943, 958, 958, 1037, 1037, 1048, 1048, 1081, 1081, 1092, 1092]}, "(0, 0, ζ)": {"ζ = 0": [0, 0, 0, 43, 48, 51, 53, 58, 67, 72, 86, 98, 99, 113, 120, 120, 122, 129, 134, 137, 139, 142, 156, 161, 164, 164, 177, 179, 226, 227, 230, 242, 251, 260, 268, 278, 283, 295, 298, 309, 309, 318, 318, 329, 339, 343, 346, 348, 349, 351, 354, 361, 460, 470, 488, 489, 518, 546, 575, 586, 595, 595, 605, 614, 664, 665, 677, 677, 687, 883, 892, 893, 926, 938, 944, 951, 1032, 1041, 1044, 1058, 1080, 1083, 1103, 1104], "ζ = 1/4*": [18, 20, 31, 44, 44, 48, 59, 60, 65, 73, 86, 91, 100, 100, 119, 119, 120, 130, 131, 134, 146, 147, 153, 159, 168, 172, 172, 178, 224, 228, 234, 238, 257, 259, 265, 277, 290, 296, 304, 304, 306, 316, 318, 327, 337, 342, 345, 347, 350, 354, 355, 360, 460, 472, 477, 485, 533, 552, 569, 580, 595, 596, 605, 612, 666, 667, 675, 675, 722, 850, 893, 901, 927, 939, 947, 947, 1033, 1039, 1046, 1055, 1082, 1083, 1103, 1104], "ζ = 1/2": [33, 33, 34, 34, 57, 57, 59, 59, 68, 68, 79, 79, 102, 102, 119, 119, 122, 122, 126, 126, 148, 148, 163, 163, 166, 166, 176, 176, 227, 227, 236, 236, 260, 260, 270, 270, 298, 298, 301, 301, 314, 314, 318, 318, 339, 339, 344, 344, 356, 356, 357, 357, 465, 465, 477, 477, 554, 554, 567, 567, 597, 597, 608, 608, 671, 671, 671, 671, 791, 791, 898, 898, 935, 935, 946, 946, 1035, 1035, 1050, 1050, 1083, 1083, 1103, 1103]}}, "density_of_states": {"bin_width_cm-1": 100, "percent_of_modes": [14, 19, 14, 15, 5, 8, 6, 1, 2, 6, 9, 1]}, "mean_frequency_cm-1": 419, "mean_frequency_by_element_cm-1": {"V": 393, "O": 430}, "debye_temperature_of_the_mean_frequency_K": 805, "widest_gap_cm-1": 95, "branch_groups": [{"branches": 28, "range_cm-1": [0, 202], "kinetic_energy_percent": {"O": 65, "V": 35}}, {"branches": 24, "range_cm-1": [224, 361], "kinetic_energy_percent": {"O": 85, "V": 15}}, {"branches": 4, "range_cm-1": [456, 491], "kinetic_energy_percent": {"O": 63, "V": 37}}, {"branches": 8, "range_cm-1": [518, 614], "kinetic_energy_percent": {"V": 60, "O": 40}}, {"branches": 12, "range_cm-1": [664, 988], "kinetic_energy_percent": {"O": 81, "V": 19}}, {"branches": 4, "range_cm-1": [1032, 1058], "kinetic_energy_percent": {"O": 77, "V": 23}}, {"branches": 4, "range_cm-1": [1080, 1104], "kinetic_energy_percent": {"O": 76, "V": 24}}], "zero_point_energy_meV_per_atom": 78.0, "vibrational_free_energy_meV_per_atom": {"50 K": 77, "100 K": 75, "200 K": 63, "298 K": 44, "600 K": -47, "1000 K": -220}, "vibrational_entropy_J_per_K_mol_atoms": {"50 K": 2.8, "100 K": 7.2, "200 K": 15.1, "298 K": 21.5, "600 K": 35.6, "1000 K": 47.4}, "isochoric_heat_capacity_J_per_K_mol_atoms": {"50 K": 4.2, "100 K": 8.7, "200 K": 14.3, "298 K": 17.6, "600 K": 22.2, "1000 K": 23.8}, "isochoric_specific_heat_at_298_K_J_per_g_K": 0.679, "mean_on_site_force_constant_N_per_m": {"V": 759, "O": 276}, "rms_displacement_along_one_axis_at_298_K_Å": null, "rms_displacement_along_one_axis_at_0_K_Å": null, "rms_displacement_by_axis_at_298_K_Å": null}, "measured": ["Measured on V2O5 (Pmmn): heat capacity 31 cal/(mol K) (298 K).", "Measured on V2O5 (Pmmn): heat capacity 128 J/(mol K) (298 K).", "Measured on V2O5 (Pmmn): heat capacity 127.63 J/(mol K) (298 K).", "Measured on V2O5 (Pmmn): highest zone-centre phonon 992 cm⁻¹ (Raman spectroscopy).", "Measured on V2O5 (layered V2O5 (PDF 41-1426), Pmmn): highest zone-centre phonon 996 cm⁻¹ (powder, operando Raman spectroscopy).", "Measured on V2O5 (Pmmn): standard entropy 31.3 cal/(mol K) (298.15 K).", "Measured on V2O5 (Pmmn): standard entropy 31.3 cal/(mol K), or 18.7 J/(K·mol of atoms) (298.15 K).", "Measured on V2O5 (Pmmn): standard entropy 131 J/(mol K), or 18.71 J/(K·mol of atoms) (298.15 K, evaluated compilation)."], "ground_state": {"method": "r²SCAN+rVV10", "program": "dft", "energy_above_hull_meV_per_atom": 55, "magnetic_order": "none"}, "notes_on_the_results": {"notes": ["No mode is imaginary at the wavevectors that were calculated. Between them the interpolation dips to 18i cm⁻¹ in a few modes, which is probably its own error. Calculated directly at q = (0, 1/4, 1/4), where it gave 17i, the lowest mode is 25 cm⁻¹. The interpolation dips at q = (1/4, 1/8, 0) too, where there is no direct result.", "The zone's boundary is listed only where a wave doubles the cell. The softest mode there has 57% of its kinetic energy on V and 43% on O, and moves the atoms mostly along b.", "The displacements are unsettled and may be far off, and the sums at 50 to 200 K are less sure than the rest, since they rest on the longest waves, which the interpolation makes too soft.", "The dispersion's lines are in the reciprocal axes of the conventional cell, and run from Γ up to the wave that doubles the primitive cell. A point with * is interpolated, which is least sure for the lowest branches, and can make a real mode imaginary. At ζ = 0 the longitudinal modes have their shift for that direction. Here the interpolation may well make the lowest modes too soft.", "The remaining notes are on the crystal's structure and ground state.", "The crystal's relaxation moved far from the starting structure.", "The crystal lies 55 meV per atom above another structure of this formula, one from our own calculations in space group P4/n.", "Another structure of this formula, a measured one (COD 2020756) in space group Pmmn, lies 42 meV per atom below the crystal."]}, "run_times": {"this_property": ["r²SCAN+rVV10 single point, 131 runs: from 13 s (28 atoms, 64 k-points) to 2.2 min (112 atoms, 12 k-points) on 16 vCPUs, summing to 1.9 h.", "r²SCAN+rVV10 single point (28 atoms, 48 k-points): 36 s on 4 vCPUs (AMD EPYC).", "r²SCAN DFPT permittivity and Born charges with their ground state (28 atoms, 24 k-points, further k-points of its own for the field's response): 23 s on 16 vCPUs (AMD EPYC).", "phonopy, phonon spectrum and thermal properties from given force constants (28 atoms): 6 s on 4 vCPUs (AMD EPYC).", "phonopy, phonon density of states from given force constants (28 atoms): 3 s on 4 vCPUs (AMD EPYC).", "phonopy, phonon dispersion from given force constants (28 atoms): 2 s on 4 vCPUs (AMD EPYC).", "Together these used 31 vCPU-hours."]}}